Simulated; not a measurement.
{"formula": "LiErO2", "space_group": "P2_1/c", "property": "phonon spectrum", "method": {"name": "harmonic phonons by finite displacements in r²SCAN", "program": "Our DFT code for the forces and phonopy 4.13 for the interpolation, with our own scripts for the force constants and sums", "known_error": "In our tests of r²SCAN on insulators without moments, the highest optical frequency at Γ, without any longitudinal shift, was typically 1.3% from the measured one (91 crystals) and the entropy at 298 K 1.2% (62), with nine in ten within about 6 and 4%, but one soft polar mode was 30% too low."}, "notes": ["The force constants are from frozen waves at 8 distinct wavevectors, on a superlattice that is at least 12 Å across.", "The LO–TO splitting is from Born charges and ε∞ found by perturbation theory in our DFT code with r²SCAN.", "The optical frequencies at Γ are without the shift of the longitudinal modes.", "The sums over the modes are given whether or not the crystal survives to each temperature, and leave out anharmonicity and thermal expansion.", "The sums also lack the part of the 4f electrons that are held in the core.", "An instability between the calculated wavevectors could be missed, as could a weak one to a uniform strain.", "The Debye temperature is that of a Debye spectrum with the same mean frequency, and can lie far from the usual one, which rests on the sound waves.", "The dispersion's lines are in the reciprocal axes of the conventional cell, and run from Γ up to the wave that doubles the primitive cell. A point with * is interpolated, which is least sure for the lowest branches, and can make a real mode imaginary. At ζ = 0 the longitudinal modes have their shift for that direction.", "Wavevectors q are in the reciprocal axes of the conventional cell.", "Our tests of these vibrations against measurement had no crystal with a partly filled 4f shell in the core.", "The remaining notes are on the crystal's structure and ground state.", "A real form can lie above another if it is made at high pressure or temperature. DFT can also misrank two forms, as r²SCAN puts rutile above anatase, and hcp Co above bcc.", "Er is calculated as trivalent, with its 4f electrons held in the core, so their moment and levels are left out. Its PAW file is pslibrary's, regenerated with an added f projector that was set by agreement with VASP.", "The gap in r²SCAN is usually too narrow, but the 4f levels that are left out, above all Pr's and Tb's, can really lie inside a wide gap, and make the real one narrower still."], "caution": "The crystal's structure or ground state is in some doubt; see the notes after the results.", "values": {"has_imaginary_modes": false, "highest_frequency_cm-1": 707, "optical_frequencies_at_gamma_cm-1": [89, 92, 112, 116, 119, 143, 152, 152, 170, 187, 201, 213, 216, 237, 251, 271, 280, 285, 300, 302, 344, 346, 366, 370, 381, 382, 382, 402, 412, 426, 436, 439, 453, 457, 476, 478, 490, 514, 534, 540, 547, 555, 559, 648, 657], "highest_longitudinal_frequency_at_gamma_cm-1": 707, "frequencies_at_zone_boundary_cm-1": {"q = (1/2, 0, 1/2)": [64, 64, 92, 92, 104, 104, 127, 127, 135, 135, 165, 165, 177, 177, 208, 208, 247, 247, 264, 264, 315, 315, 340, 340, 362, 362, 371, 371, 384, 384, 408, 408, 422, 422, 449, 449, 487, 487, 527, 527, 539, 539, 550, 550, 555, 555, 653, 653], "q = (0, 1/2, 0)": [65, 65, 73, 73, 117, 117, 134, 134, 151, 151, 159, 159, 195, 195, 213, 213, 254, 254, 277, 277, 298, 298, 343, 343, 358, 358, 370, 370, 381, 381, 404, 404, 439, 439, 446, 446, 463, 463, 487, 487, 541, 541, 551, 551, 605, 605, 679, 679], "q = (0, 0, 1/2)": [72, 72, 87, 87, 117, 117, 139, 139, 152, 152, 160, 160, 193, 193, 227, 227, 240, 240, 282, 282, 314, 314, 328, 328, 337, 337, 381, 381, 392, 392, 412, 412, 421, 421, 440, 440, 465, 465, 511, 511, 529, 529, 548, 548, 602, 602, 670, 670], "q = (1/2, 0, 0)": [72, 77, 85, 93, 106, 123, 135, 136, 144, 156, 169, 171, 176, 210, 219, 220, 223, 254, 264, 281, 287, 290, 330, 345, 356, 363, 373, 386, 393, 398, 400, 406, 409, 418, 442, 446, 462, 471, 507, 510, 529, 534, 539, 545, 596, 630, 646, 690], "q = (0, 1/2, 1/2)": [73, 73, 87, 87, 132, 132, 137, 137, 160, 160, 163, 163, 201, 201, 231, 231, 282, 282, 282, 282, 311, 311, 317, 317, 349, 349, 357, 357, 387, 387, 401, 401, 429, 429, 434, 434, 464, 464, 477, 477, 534, 534, 534, 534, 623, 623, 667, 667], "q = (1/2, 1/2, 0)": [75, 75, 98, 98, 127, 127, 136, 136, 155, 155, 171, 171, 211, 211, 217, 217, 262, 262, 289, 289, 301, 301, 327, 327, 341, 341, 370, 370, 399, 399, 404, 404, 419, 419, 426, 426, 462, 462, 479, 479, 529, 529, 537, 537, 623, 623, 671, 671], "q = (1/2, 1/2, 1/2)": [82, 82, 94, 94, 116, 116, 119, 119, 156, 156, 169, 169, 189, 189, 190, 190, 255, 255, 268, 268, 326, 326, 333, 333, 366, 366, 375, 375, 394, 394, 396, 396, 432, 432, 438, 438, 473, 473, 474, 474, 543, 543, 549, 549, 629, 629, 638, 638]}, "dispersion_cm-1": {"(ζ, 0, 0)": {"ζ = 0": [0, 0, 0, 89, 92, 112, 116, 120, 143, 152, 152, 170, 187, 205, 213, 216, 237, 251, 271, 280, 299, 300, 343, 344, 357, 366, 370, 381, 382, 384, 402, 412, 436, 439, 441, 453, 476, 478, 490, 514, 515, 535, 547, 555, 559, 631, 657, 692], "ζ = 1/4*": [35, 47, 88, 93, 108, 110, 122, 128, 132, 153, 159, 173, 179, 210, 213, 221, 240, 244, 267, 293, 296, 298, 308, 345, 360, 373, 376, 384, 387, 390, 403, 409, 409, 437, 439, 440, 473, 474, 507, 512, 530, 537, 541, 552, 561, 640, 648, 691], "ζ = 1/2": [72, 77, 85, 93, 106, 123, 135, 136, 144, 156, 169, 171, 176, 210, 219, 220, 223, 254, 264, 281, 287, 290, 330, 345, 356, 363, 373, 386, 393, 398, 400, 406, 409, 418, 442, 446, 462, 471, 507, 510, 529, 534, 539, 545, 596, 630, 646, 690]}, "(0, ζ, 0)": {"ζ = 0": [0, 0, 0, 89, 93, 112, 116, 119, 143, 152, 152, 171, 187, 201, 213, 218, 237, 251, 271, 280, 285, 302, 344, 346, 352, 366, 370, 381, 382, 383, 402, 412, 426, 439, 444, 457, 476, 478, 489, 490, 535, 540, 547, 555, 557, 648, 657, 691], "ζ = 1/4*": [38, 40, 74, 83, 92, 114, 129, 131, 145, 147, 154, 166, 191, 199, 213, 217, 239, 259, 267, 291, 299, 299, 318, 345, 353, 369, 373, 378, 381, 390, 409, 411, 421, 430, 435, 457, 471, 476, 488, 490, 539, 547, 548, 556, 562, 635, 666, 688], "ζ = 1/2": [65, 65, 73, 73, 117, 117, 134, 134, 151, 151, 159, 159, 195, 195, 213, 213, 254, 254, 277, 277, 298, 298, 343, 343, 358, 358, 370, 370, 381, 381, 404, 404, 439, 439, 446, 446, 463, 463, 487, 487, 541, 541, 551, 551, 605, 605, 679, 679]}, "(0, 0, ζ)": {"ζ = 0": [0, 0, 0, 89, 92, 112, 116, 129, 143, 152, 152, 170, 187, 207, 213, 216, 237, 251, 271, 280, 286, 300, 344, 346, 365, 366, 370, 381, 382, 383, 402, 412, 436, 439, 445, 453, 476, 478, 490, 514, 516, 535, 547, 555, 559, 630, 657, 684], "ζ = 1/4*": [44, 45, 80, 90, 102, 121, 123, 128, 135, 152, 164, 172, 182, 204, 212, 223, 235, 254, 271, 289, 293, 301, 337, 340, 346, 367, 372, 381, 385, 390, 404, 418, 419, 430, 438, 446, 470, 473, 510, 514, 521, 536, 546, 557, 561, 626, 660, 680], "ζ = 1/2": [72, 72, 87, 87, 117, 117, 139, 139, 152, 152, 160, 160, 193, 193, 227, 227, 240, 240, 282, 282, 314, 314, 328, 328, 337, 337, 381, 381, 392, 392, 412, 412, 421, 421, 440, 440, 465, 465, 511, 511, 529, 529, 548, 548, 602, 602, 670, 670]}}, "density_of_states": {"bin_width_cm-1": 40, "percent_of_modes": [0, 4, 8, 10, 7, 5, 6, 7, 6, 10, 9, 7, 4, 9, 1, 3, 3, 1]}, "mean_frequency_cm-1": 333, "mean_frequency_by_element_cm-1": {"Li": 377, "Er": 148, "O": 404}, "debye_temperature_of_the_mean_frequency_K": 639, "widest_gap_cm-1": 0, "zero_point_energy_meV_per_atom": 62.0, "vibrational_free_energy_meV_per_atom": {"50 K": 62, "100 K": 60, "200 K": 51, "298 K": 34, "600 K": -55, "1000 K": -230}, "vibrational_entropy_J_per_K_mol_atoms": {"50 K": 1.3, "100 K": 4.9, "200 K": 13.1, "298 K": 20.2, "600 K": 35.5, "1000 K": 47.7}, "isochoric_heat_capacity_J_per_K_mol_atoms": {"50 K": 3.0, "100 K": 7.9, "200 K": 15.7, "298 K": 19.7, "600 K": 23.4, "1000 K": 24.4}, "isochoric_specific_heat_at_298_K_J_per_g_K": 0.382, "mean_on_site_force_constant_N_per_m": {"Li": 68, "Er": 284, "O": 171}, "rms_displacement_along_one_axis_at_298_K_Å": {"Li": 0.136, "Er": 0.064, "O": 0.081}, "rms_displacement_along_one_axis_at_0_K_Å": {"Li": 0.091, "Er": 0.029, "O": 0.056}, "rms_displacement_by_axis_at_298_K_Å": {"Li": {"a": 0.154, "b": 0.104, "c": 0.178}, "Er": {"a": 0.066, "b": 0.064, "c": 0.066}, "O": {"a": 0.081, "b": 0.078, "c": 0.087}}}, "structure": {"cell": {"a": 6.078, "b": 6.09, "c": 6.158, "beta": 119.01}, "sites": [["Li", "4e", 0.2115, 0.1543, 0.4395], ["Er", "4e", 0.2653, 0.6302, 0.5198], ["O", "4e", 0.0453, 0.6091, 0.7361], ["O", "4e", 0.4906, 0.1692, 0.1596]], "relaxed_in": "r²SCAN", "starting_structure": "a measured one from the Crystallography Open Database"}, "ground_state": {"method": "r²SCAN", "program": "our DFT code", "energy_above_hull_meV_per_atom": 13, "magnetic_order_without_4f_moments": "none"}, "notes_on_the_results": {"notes": ["The zone's boundary is listed only where a wave doubles the cell. The softest mode there has 85% of its kinetic energy on Er. Li moves furthest.", "The spectrum has no gap wider than 6 cm⁻¹.", "The remaining notes are on the crystal's structure and ground state.", "The crystal lies 13 meV per atom above another structure of this formula, one built by analogy with a form of LiDyO₂, in space group Pnma."]}, "run_times": {"this_property": ["Our DFT code, r²SCAN single point, 25 runs (16 atoms, 4×4×4 k-mesh): 13 to 37 s each on 4 vCPUs (AMD EPYC), summing to 11 min.", "Our DFT code, r²SCAN single point, 84 runs (32 atoms, 32 k-points): 15 to 23 s each on 16 vCPUs (AMD EPYC), summing to 25 min.", "Our DFT code, r²SCAN DFPT permittivity and Born charges with their ground state (16 atoms, 48 k-points, 4×4×4 k-mesh for the field's response in a reduced basis, 128-point k-mesh for the sum of the electric susceptibility): 91 s on 16 vCPUs (AMD EPYC).", "phonopy, phonon spectrum and thermal properties from given force constants (16 atoms): 5 s on 4 vCPUs (AMD EPYC).", "phonopy, phonon density of states from given force constants (16 atoms): 3 s on 4 vCPUs (AMD EPYC).", "phonopy, phonon dispersion from given force constants (16 atoms): 2 s on 4 vCPUs (AMD EPYC).", "Together these used 7.8 vCPU-hours."]}}